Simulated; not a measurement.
{"formula": "CsAu", "space_group": "Pm-3m", "property": "the band gap in LAK, TASK, mTASK or HLE17, semilocal stand-ins for a hybrid", "method": {"name": "a meta-GGA made for gaps, starting from the crystal as relaxed in r²SCAN", "program": "VASP 6.6.1", "settings": {"functional": "mTASK"}, "run_in": "mTASK", "in_general": "Each meta-GGA is self-consistent on the ground state's structure and magnetic order, without spin–orbit coupling. In our tests against measured gaps, mean errors for s–p semiconductors and wide-gap insulators were: TASK +0.1 and −0.5 eV, mTASK +0.4 and +0.5, LAK −0.2 and −2.4, HLE17 −0.3 and −1.7, and r²SCAN −0.6 and −2.5. All were low for oxides with empty d shells, and TASK averaged −0.7 in oxides and fluorides. VASP gives the levels, and our own scripts find the band edges. Any check in GPAW calls Libxc through a wrapper of our own for LAK and HLE17, and makes some of its PAW files afresh."}, "structure": {"cell": {"a": 4.274}, "sites": [["Cs", "1a", 0, 0, 0], ["Au", "1b", 0.5, 0.5, 0.5]], "relaxed_in": "r²SCAN", "starting_structure": "a measured one from the Crystallography Open Database"}, "values": {"band_gap_in_mTASK_in_eV": 3.15, "excess_of_the_least_direct_gap_over_the_band_gap_in_mTASK_in_eV": 0.2}, "notes_on_the_results": {"notes": ["Band gap in mTASK, by VASP, on the structure that r²SCAN gave: 3.15 eV, indirect, from R to X. The least direct gap is 3.35 eV, at R.", "Band gap in r²SCAN itself, by our DFT code in the ground state: 1.32 eV, indirect, from R to X."]}, "run_times": {"this_calculation": ["VASP, mTASK ground state and band-edge search (2 atoms, 108 k-points): 36 s on 16 vCPUs (AMD EPYC)."]}}